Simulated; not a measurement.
{"series": "Interstitial H, in a stack of amorphous Al₂O₃ between Mo(110) electrodes, by its depth", "what_changes": "its depth", "about": "These values are gathered from the members' own records, and the series may have further members that aren't given here. A pair of members is compared in the methods that have both. The methods disagree on it if two put it in opposite orders, each by more than any stated margin, and it's otherwise too close to tell if one is within that margin. Signs are counted likewise. A percentage is null where the mean size is within the margin. Agreement between methods doesn't show that they're right.", "quantities": [{"quantity": "the formation energy at the electrode's Fermi level, with atoms from their elements, in eV", "methods_and_checks": ["Plane-wave PAW DFT, with waves that fade out about a cutoff of 510 eV and end at 561, a shifted 2×2×1 k-mesh and 0.2 eV of Gaussian smearing, extrapolated to none. The meta-GGA r²SCAN relaxed all the atoms, and so did the screened hybrid HSE06 for a defect that was put over 3.5 Å into the oxide. The other values, with the meta-GGA LAK's and the GGA PBEsol's, are single points on r²SCAN's structures. Each functional's last run had a search for lower electronic states, and a free spin unless a note says otherwise. A hybrid gives the oxide the widest gap of these, and is the least suited to the metal. Against 10 measured barriers for electrons, in stacks with stoichiometric interfaces, HSE06 was 1.34 eV off on average (42% of their size), mostly too low. That failed our check, as it did no better between like cases than predicting no change. Against 8 measured barriers for electrons, in stacks with oxidised interfaces, HSE06 was 0.80 eV off on average (25% of their size), mostly too low. That failed our check, as it did no better between like cases than predicting no change. A defect's shift of the barrier had the measured sign in 9 of 9 cases in HSE06, as a median over sites, though 7 of those medians were under 0.1 eV. No formation energy or size of a shift was checked. The members also differ in their sites' own bonding. The cell is neutral, so any charge on the defect comes from the electrodes, whose Fermi level sets it. Every value is for this cell's 8.9 × 10¹³ defects per cm², with no correction to a lone defect. Inside the oxide that density favours smaller charges, lowers a positive defect's levels and raises a negative one's. No value has vibrations or temperature. "], "members": [{"member": "2.7 Å inside the electrode from interface 1", "HSE06": 0.35, "LAK": 0.48, "r²SCAN": 0.43, "PBEsol": 0.26}, {"member": "1.3 Å from the electrode's outer plane at interface 1", "HSE06": -0.66, "LAK": -0.57, "r²SCAN": -0.6, "PBEsol": -0.71}, {"member": "5.9 Å from the electrode's outer plane at interface 1, in the amorphous Al₂O₃", "note": "Its charge state is +1 in HSE06, LAK and r²SCAN.", "HSE06": 0.42, "LAK": 0.53, "r²SCAN": 0.53}, {"member": "9.0 Å from the electrode's outer plane at interface 2, in the amorphous Al₂O₃", "note": "Its charge state is +1 in HSE06, LAK and r²SCAN. By a continuum model that is good to about a factor of two, with a charge of +1 its periodic copies raise the formation energy by roughly 0.1 eV, against a lone defect's between the same electrodes.", "HSE06": 0.2, "LAK": 0.4, "r²SCAN": 0.38}], "agreement": {"margin": 0.05, "all methods": {"on_each_member's_sign": {"agree": 4, "disagree": 0}, "on_each_pair's_order": {"agree": 4, "disagree": 0, "too_close_to_tell": 2}}, "LAK against HSE06": {"on_each_member's_sign": {"agree": 4, "disagree": 0}, "on_each_pair's_order": {"agree": 5, "disagree": 0, "too_close_to_tell": 1}, "mean_difference": 0.133, "mean_absolute_difference_as_percent_of_the_mean_size": 32.5, "mean_absolute_difference_in_changes_between_members_as_percent_of_their_mean_size": 10.3}, "r²SCAN against HSE06": {"on_each_member's_sign": {"agree": 4, "disagree": 0}, "on_each_pair's_order": {"agree": 5, "disagree": 0, "too_close_to_tell": 1}, "mean_difference": 0.108, "mean_absolute_difference_as_percent_of_the_mean_size": 26.4, "mean_absolute_difference_in_changes_between_members_as_percent_of_their_mean_size": 11.5}, "PBEsol against HSE06": {"on_each_member's_sign": {"agree": 2, "disagree": 0}, "on_each_pair's_order": {"agree": 1, "disagree": 0}, "mean_difference": -0.07, "mean_absolute_difference_as_percent_of_the_mean_size": 13.9, "mean_absolute_difference_in_changes_between_members_as_percent_of_their_mean_size": 4.0}}}, {"quantity": "the shift of the electron barrier at the nearer interface, in eV", "methods_and_checks": ["Plane-wave PAW DFT, with waves that fade out about a cutoff of 510 eV and end at 561, a shifted 2×2×1 k-mesh and 0.2 eV of Gaussian smearing, extrapolated to none. The meta-GGA r²SCAN relaxed all the atoms, and so did the screened hybrid HSE06 for a defect that was put over 3.5 Å into the oxide. The other values, with the meta-GGA LAK's and the GGA PBEsol's, are single points on r²SCAN's structures. Each functional's last run had a search for lower electronic states, and a free spin unless a note says otherwise. A hybrid gives the oxide the widest gap of these, and is the least suited to the metal. Against 10 measured barriers for electrons, in stacks with stoichiometric interfaces, HSE06 was 1.34 eV off on average (42% of their size), mostly too low. That failed our check, as it did no better between like cases than predicting no change. Against 8 measured barriers for electrons, in stacks with oxidised interfaces, HSE06 was 0.80 eV off on average (25% of their size), mostly too low. That failed our check, as it did no better between like cases than predicting no change. A defect's shift of the barrier had the measured sign in 9 of 9 cases in HSE06, as a median over sites, though 7 of those medians were under 0.1 eV. No formation energy or size of a shift was checked. The members also differ in their sites' own bonding. The cell is neutral, so any charge on the defect comes from the electrodes, whose Fermi level sets it. Every value is for this cell's 8.9 × 10¹³ defects per cm², with no correction to a lone defect. Inside the oxide that density favours smaller charges, lowers a positive defect's levels and raises a negative one's. No value has vibrations or temperature. "], "members": [{"member": "2.7 Å inside the electrode from interface 1", "HSE06": 0.02, "LAK": 0.03, "r²SCAN": 0.03, "PBEsol": 0.02}, {"member": "1.3 Å from the electrode's outer plane at interface 1", "HSE06": 0.0, "LAK": 0.01, "r²SCAN": 0.01, "PBEsol": 0.0}], "agreement": {"margin": 0.02, "all methods": {"on_each_member's_sign": {"agree": 0, "disagree": 0, "too_close_to_tell": 2}, "on_each_pair's_order": {"agree": 0, "disagree": 0, "too_close_to_tell": 1}}, "LAK against HSE06": {"on_each_member's_sign": {"agree": 0, "disagree": 0, "too_close_to_tell": 2}, "on_each_pair's_order": {"agree": 0, "disagree": 0, "too_close_to_tell": 1}, "mean_difference": 0.01, "mean_absolute_difference_as_percent_of_the_mean_size": null, "mean_absolute_difference_in_changes_between_members_as_percent_of_their_mean_size": null}, "r²SCAN against HSE06": {"on_each_member's_sign": {"agree": 0, "disagree": 0, "too_close_to_tell": 2}, "on_each_pair's_order": {"agree": 0, "disagree": 0, "too_close_to_tell": 1}, "mean_difference": 0.01, "mean_absolute_difference_as_percent_of_the_mean_size": null, "mean_absolute_difference_in_changes_between_members_as_percent_of_their_mean_size": null}, "PBEsol against HSE06": {"on_each_member's_sign": {"agree": 0, "disagree": 0, "too_close_to_tell": 2}, "on_each_pair's_order": {"agree": 0, "disagree": 0, "too_close_to_tell": 1}, "mean_difference": 0.0, "mean_absolute_difference_as_percent_of_the_mean_size": null, "mean_absolute_difference_in_changes_between_members_as_percent_of_their_mean_size": null}}}]}